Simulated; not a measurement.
{"formula": "Rh3Bi2Te2", "space_group": "P2_1/c", "property": "Bader charges", "method": {"name": "r²SCAN, with Bader's analysis of the density", "program": "our DFT code", "known_error": "In our tests on over 100 crystals, our DFT code's and VASP's mean charges of an element differed by 0.01 e in the median, and by about 0.3 e at most, in perchlorates, where our DFT code's match a calculation with all the electrons."}, "notes": ["Sites are numbered by element in the order of the structure's list, and are given only where an element's atoms differ by 0.05 e or more.", "A Bader charge is not an oxidation state: in a salt it's usually smaller, and in an alloy it also counts how the atoms share the space.", "Our own script averages the atoms' charges, and gives any maximum of the density on a bond between two like atoms of a non-metal or metalloid to those atoms.", "Electrons between the atoms, as in an electride, count as an atom's unless the density has a maximum there.", "The values leave out spin–orbit coupling."], "values": {"mean_charges_e": {"Rh": -0.36, "Bi": 0.46, "Te": 0.08}, "charges_of_unlike_sites_e": {"Rh1": -0.4, "Rh2": -0.34}, "mean_basin_volumes_Å3": {"Rh": 18.7, "Bi": 25.1, "Te": 26.6}}, "structure": {"cell": {"a": 6.841, "b": 6.982, "c": 7.013, "beta": 107.91}, "sites": [["Rh", "2a", 0, 0, 0], ["Rh", "4e", 0.2709, 0.0197, 0.7471], ["Bi", "4e", 0.132, 0.6577, 0.8808], ["Te", "4e", 0.3658, 0.1577, 0.1164]], "relaxed_in": "r²SCAN", "starting_structure": "a calculated one from the Alexandria database"}, "ground_state": {"method": "r²SCAN", "program": "our DFT code", "energy_above_hull_meV_per_atom": 64, "magnetic_order": "none"}, "run_times": {"this_property": ["Our DFT code, r²SCAN single point with Bader charges (14 atoms, 280 k-points): 43 s on 16 vCPUs (Intel Xeon)."]}}